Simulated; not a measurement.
{"formula": "Cu2ZnSiTe2Se2", "space_group": "C2", "property": "Bader charges", "method": {"name": "r²SCAN, with Bader's analysis of the density", "program": "our DFT code", "known_error": "In our tests on over 100 crystals, our DFT code's and VASP's mean charges of an element differed by 0.01 e in the median, and by about 0.3 e at most, in perchlorates, where our DFT code's match a calculation with all the electrons."}, "notes": ["A Bader charge is not an oxidation state: in a salt it's usually smaller, and in an alloy it also counts how the atoms share the space.", "Our own script averages the atoms' charges, and gives any maximum of the density on a bond between two like atoms of a non-metal or metalloid to those atoms.", "The values leave out spin–orbit coupling.", "The remaining notes are on the crystal's structure and ground state.", "r²SCAN puts Cu's and Ag's filled d levels too high, so such a compound's gap is typically 0.6 to 1.1 eV too narrow, and can close."], "structure": {"cell": {"a": 12.779, "b": 5.76, "c": 5.737, "beta": 115.88}, "sites": [["Cu", "4c", 0.2498, 0, 0.2779], ["Zn", "2a", 0, 0.4869, 0], ["Si", "2b", 0, 0.0264, 0.5], ["Te", "4c", 0.1314, 0.7658, 0.8697], ["Se", "4c", 0.1234, 0.2446, 0.3836]], "relaxed_in": "r²SCAN", "starting_structure": "a calculated one from the Open Quantum Materials Database"}, "values": {"mean_charges_e": {"Cu": 0.31, "Zn": 0.71, "Si": 1.39, "Te": -0.45, "Se": -0.91}, "mean_basin_volumes_Å3": {"Cu": 15.9, "Zn": 16.1, "Si": 13.6, "Te": 35.0, "Se": 29.3}}, "ground_state": {"method": "r²SCAN", "program": "our DFT code", "energy_above_hull_meV_per_atom": 37, "magnetic_order": "none"}, "run_times": {"this_property": ["Our DFT code, r²SCAN single point with Bader charges (8 atoms, 200 k-points): 32 s on 4 vCPUs (AMD EPYC)."]}}